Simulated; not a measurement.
{"property": "formation energy and charge levels of a defect in a 2D semiconductor or insulator", "host": "monolayer WS₂ (2H) under 2% biaxial compression", "formula": "WS2", "defect": "an adatom of C", "symbol": "C_ad", "series": ["Adatoms on monolayer WS₂ under 2% biaxial compression, with what is put in changing", "C_ad in monolayer WS₂, with the biaxial strain changing"], "method": "Plane-wave PAW DFT in our DFT code, on a free-standing monolayer that repeats only in its plane, with no symmetry and no vibrations. r²SCAN+rVV10 made 116 rough relaxations in a cell of 48 sites at one k-point, from different sites, remade bonds, random moves and net spins, and from the lowest neutral shapes among 120 relaxations in a learned potential. The search had no starts from the learned potential PET-MAD. In 3,051 other cases its starts gave a neutral form over 0.1 eV (4% of a typical gap) below the other first starts' in 1.0%, and such a form of another defect in 2.4%. That test covered only neutral states. r²SCAN+rVV10 relaxed the lowest few at each charge in the main cell of 108 sites at Γ, and HSE06, which has no dispersion here, relaxed the lowest few of those, and each charge's shape at the next. r²SCAN+rVV10 also tried HSE06's lowest. rev-vdW-DF2 relaxed only r²SCAN+rVV10's lowest, or failing that HSE06's. Each of these three functionals has its own lattice, which is strained and held. Forces were brought under 0.025 eV/Å. The charges from −2 to +2 were tried. The screened hybrid is a single point on HSE06's structure. It is r²SCAN with a share of exact exchange that follows the sheet's calculated screening, from 7% at short range to 100% at long range. Spin–orbit coupling is only in the values that name it, which are single points with any moment along the normal. Each listed charge's lowest state in the main cell was tested by our DFT code's search for lower electronic states. A charged cell is corrected to a lone defect by our own form of the dielectric-slab correction (after Komsa and others, Phys. Rev. X 4, 031044), with r²SCAN+rVV10's static polarisabilities and the far atoms' potentials.", "lab_check_and_known_error": "This kind missed its lab check for levels, sites and ionisation energies, and passed it for the type of doping. The levels were measured by tunnelling in Mo and W dichalcogenides on substrates, while these sheets are free, and are themselves uncertain by 0.1 to 0.35 eV. With spin–orbit shifts added, HSE06's one-electron levels missed 21 measured depths by 0.30 eV on average (14% of the gap, against a mark of 10%), mostly by being shallower, and ordered 87% of clearly different pairs rightly. Its charge transition levels missed 12 by 0.29 eV (15%), the screened hybrid's by 0.27 (14%), and both ordered only 55% rightly. HSE06 had the measured type of doping in 24 of 26 cases, and the site, shape or spin in 10 of 14, some of them measured on thicker crystals, and two hosts' ionisation energies missed by 3% on average. Before doubtful measurements were set aside those were 25 of 29, 10 of 15 and, for three hosts, 6%. No formation energy was checked against a measurement. In r²SCAN+rVV10, and mostly in Mo and W dichalcogenides, a cell about twice as large moved formation energies and levels by 0.02 eV on average (under 1% of the mean energy or gap), though a shallow carrier's can move by 0.2. In that functional VASP repeated 49 formation energies to 0.02 eV on average (0.7% of their mean size), and 99 levels to under 0.01 eV (0.3% of the gap). In 59 cases from across this kind, a search with three times the starts found an HSE06 state that was over 0.1 eV lower (4% of a typical gap) at 10 of 195 charges, by up to 0.85 eV, though at none in a Mo or W dichalcogenide.", "definitions": "A defect counts as named while its guests stay near their sites and no other atom leaves its own by most of a bond. Other defects of the same atoms, such as swaps, weren't searched in full. Charge transition levels are thermodynamic, between the lowest shapes and spins found at each charge, and include the weakly screened energy of charging a sheet in vacuum. Of the band gaps, only the screened hybrid's and G₀W₀'s have that energy too, so a level just beyond another method's edge (a negative depth) can be inside a free sheet's gap. The screened hybrid's depths can be a few tenths of an eV too large, as its gap is mostly wider than G₀W₀'s and lacks spin–orbit coupling. A substrate or a dielectric would narrow the gap, and make donors and acceptors shallower. A carrier spreads over the cell if its mean weight on the outer half of the atoms is over 60% of that on all. A charge that is only such a carrier isn't counted, and a method that doesn't hold a charge has no value for its levels. A defect that is positive at mid-gap acts as a donor, and one that is negative as an acceptor, while a neutral one may still be a deep trap. There two charges are given where a level lies within 0.1 eV, and a neutral defect's spread carrier counts as given up. The screening length is 2π times the in-plane polarisability. One-electron levels are Kohn–Sham eigenvalues above that method's valence band, aligned by the far atoms with no charge correction. They're among the ten bands on either side of the last filled one, less those that spread over the cell. Without spin or spin–orbit coupling each holds two electrons. HSE06's solid reservoirs have r²SCAN+rVV10's cells, which are scaled to its own minimum unless they hold layers, chains or molecules. In a limit that is rich in one of the host's elements, the monolayer sets the other's, and no further compound is considered. A method in which the monolayer is unstable against its elements has no such limits. Heights count from the bent sheet, and nearest atoms are in Å from the defect's middle, with z along the normal. Moments are Hirshfeld's. A small v is a vacancy.", "notes": ["In HSE06 and r²SCAN+rVV10 neutral C_ad is metastable, since the same atoms are lower as another defect, which is described at the end. No barrier between them was calculated, and no other neutral value is of that form.", "C_ad(0) is counted, in r²SCAN+rVV10 and the runs that start from it, with another shape. There: One C lies 1.69 Å beyond the sheet's outer plane of atoms, in line with a site of S along the normal, with 1 S at 1.71 Å.", "C_ad(-1) is counted, in r²SCAN+rVV10 and the runs that start from it, with another shape. There: One C lies 1.68 Å beyond the sheet's outer plane of atoms, in line with a site of S along the normal, with 1 S at 1.63 Å.", "In HSE06 the level to the charge -2 lies well inside the conduction band, and isn't listed."], "host_values": {"lattice_constants_Å": {"HSE06": [3.096], "r²SCAN+rVV10": [3.107], "rev-vdW-DF2": [3.11]}, "bonds_in_HSE06_Å": {"W–S": [2.39]}, "band_gap_eV": {"HSE06": 2.55, "screened hybrid": 3.12, "r²SCAN+rVV10": 2.11, "rev-vdW-DF2": 1.87, "r²SCAN+rVV10 with spin–orbit coupling": 1.76}, "valence_band_from_the_vacuum_eV": {"HSE06": -6.03, "screened hybrid": -6.36, "r²SCAN+rVV10": -5.87, "rev-vdW-DF2": -5.84, "r²SCAN+rVV10 with spin–orbit coupling": -5.65}, "static_screening_length_in_r²SCAN+rVV10_Å": 36.9, "formation_energy_eV_per_formula_unit": {"HSE06": -2.7, "r²SCAN+rVV10": -2.5, "rev-vdW-DF2": -2.45}}, "formation_energy_when_neutral_eV": {"caution": "Some of these results are doubtful; see the notes after them.", "from graphite": {"HSE06": 6.2, "r²SCAN+rVV10": 5.97, "rev-vdW-DF2": 5.98}, "notes_on_the_results": {"caution": ["At the charge 0, r²SCAN+rVV10 has another shape or spin than HSE06, and rev-vdW-DF2 starts from that. At the charge 0 the same atoms were 2.7 eV lower as another defect, in HSE06, which isn't counted."]}}, "energy_released_as_the_free_neutral_atom_joins_the_sheet_eV": {"HSE06": 1.49, "r²SCAN+rVV10": 1.74, "rev-vdW-DF2": 1.84}, "charge_with_the_Fermi_level_at_mid_gap": {"HSE06": "0", "screened hybrid": "0", "r²SCAN+rVV10": "0", "rev-vdW-DF2": "0"}, "charges_stable_within_the_gap": {"HSE06": [1, 0, -1], "screened hybrid": [2, 1, 0, -1]}, "charge_transition_levels": [{"transition": "(+2/+1)", "caution": "Some of these results are doubtful; see the notes after them.", "from_the_vacuum_eV": {"HSE06": -6.13, "screened hybrid": -6.13, "r²SCAN+rVV10": -6.11, "rev-vdW-DF2": -6.16, "r²SCAN+rVV10 with spin–orbit coupling": -6.11}, "above_the_valence_band_eV": {"HSE06": -0.1, "screened hybrid": 0.22, "r²SCAN+rVV10": -0.25, "rev-vdW-DF2": -0.31, "r²SCAN+rVV10 with spin–orbit coupling": -0.45}, "below_the_conduction_band_eV": {"HSE06": 2.65, "screened hybrid": 2.9, "r²SCAN+rVV10": 2.35, "rev-vdW-DF2": 2.19, "r²SCAN+rVV10 with spin–orbit coupling": 2.21}, "notes_on_the_results": {"caution": ["At the charge +1 the same atoms were 1.9 eV lower as another defect, in r²SCAN+rVV10's rough search, which isn't counted."]}}, {"transition": "(+1/0)", "caution": "Some of these results are doubtful; see the notes after them.", "from_the_vacuum_eV": {"HSE06": -5.1, "screened hybrid": -5.14, "r²SCAN+rVV10": -5.32, "rev-vdW-DF2": -5.15, "r²SCAN+rVV10 with spin–orbit coupling": -5.29}, "above_the_valence_band_eV": {"HSE06": 0.93, "screened hybrid": 1.22, "r²SCAN+rVV10": 0.54, "rev-vdW-DF2": 0.69, "r²SCAN+rVV10 with spin–orbit coupling": 0.36}, "below_the_conduction_band_eV": {"HSE06": 1.62, "screened hybrid": 1.9, "r²SCAN+rVV10": 1.56, "rev-vdW-DF2": 1.18, "r²SCAN+rVV10 with spin–orbit coupling": 1.4}, "notes_on_the_results": {"caution": ["At the charge 0, r²SCAN+rVV10 has another shape or spin than HSE06, and rev-vdW-DF2 starts from that. At the charge +1 the same atoms were 1.9 eV lower as another defect, in r²SCAN+rVV10's rough search, which isn't counted. At the charge 0 the same atoms were 2.7 eV lower as another defect, in HSE06, which isn't counted."]}}, {"transition": "(0/-1)", "caution": "Some of these results are doubtful; see the notes after them.", "from_the_vacuum_eV": {"HSE06": -3.69, "screened hybrid": -3.74, "r²SCAN+rVV10": -3.76, "rev-vdW-DF2": -4.01, "r²SCAN+rVV10 with spin–orbit coupling": -3.78}, "above_the_valence_band_eV": {"HSE06": 2.35, "screened hybrid": 2.62, "r²SCAN+rVV10": 2.1, "rev-vdW-DF2": 1.83, "r²SCAN+rVV10 with spin–orbit coupling": 1.87}, "below_the_conduction_band_eV": {"HSE06": 0.21, "screened hybrid": 0.5, "r²SCAN+rVV10": 0.0, "rev-vdW-DF2": 0.04, "r²SCAN+rVV10 with spin–orbit coupling": -0.11}, "notes_on_the_results": {"caution": ["At the charge 0, r²SCAN+rVV10 has another shape or spin than HSE06, and rev-vdW-DF2 starts from that. At the charge -1, r²SCAN+rVV10 has another shape or spin than HSE06, and rev-vdW-DF2 starts from that. At the charge 0 the same atoms were 2.7 eV lower as another defect, in HSE06, which isn't counted. At the charge -1 the same atoms were 3.9 eV lower as another defect, in r²SCAN+rVV10's rough search, which isn't counted."]}}], "agreement_of_the_methods": "HSE06, r²SCAN+rVV10 and rev-vdW-DF2 agree on the sign of the formation energy from the elements, and span 0.23 eV, or 4% of the largest. HSE06, screened hybrid, r²SCAN+rVV10 and rev-vdW-DF2 agree on its charge at mid-gap. From the vacuum, the 4 functionals' (+2/+1) levels span 0.05 eV, or 2% of HSE06's gap. From the vacuum, the 4 functionals' (+1/0) levels span 0.22 eV, or 9% of HSE06's gap. From the vacuum, the 4 functionals' (0/-1) levels span 0.32 eV, or 13% of HSE06's gap.", "states": [{"charge": 2, "method": "HSE06", "net_spin_μB": 0, "structure": "One C lies 0.28 Å beyond the sheet's outer plane of atoms, in line with a site of W along the normal, with 3 S at 1.79 Å and 1 W at 2.05 Å.", "Bader_charges_e": ["C -0.63"], "one_electron_levels_in_the_gap_eV": {"HSE06": ["1.44 (×2): empty, 57% on W, 39% on S", "2.12 (×2): empty, 51% on W, 46% on S", "2.54: empty, 72% on W, 26% on S"], "r²SCAN+rVV10 with spin–orbit coupling": ["0.83 (×4): empty", "1.41 (×2): empty", "1.50 (×2): empty"]}, "charge_correction_eV": 3.27, "nearest_atoms": ["C 0.00 0.00 1.85", "S 1.54 -0.89 1.72", "S -1.54 -0.89 1.72", "S 0.00 1.78 1.72", "W 0.00 0.00 -0.21", "W -1.56 2.64 -0.01", "W 1.51 -2.67 -0.01", "W -3.07 0.03 -0.01", "W -1.51 -2.67 -0.01", "W 3.07 0.03 -0.01", "W 1.56 2.64 -0.01", "S -3.12 1.80 1.58", "S 0.00 -3.60 1.58", "S 3.12 1.80 1.58"]}, {"charge": 1, "method": "HSE06", "net_spin_μB": 1, "structure": "One C lies 0.10 Å beyond the sheet's outer plane of atoms, in line with a site of W along the normal, with 3 S at 1.77 (×2) and 1.80 Å and 1 W at 2.04 Å. Of the host's atoms, these have drawn apart: S–W from 2.39 to 2.84 Å.", "largest_moments_μB": ["W 0.57", "S 0.06"], "Bader_charges_e": ["C -0.66"], "one_electron_levels_in_the_gap_eV": {"HSE06": ["0.66: up, filled, 60% on W, 38% on S", "1.64: up, empty, 57% on W, 40% on S", "2.30 (×2): up, empty, 51% on W, 48% on S", "1.79: down, empty, 57% on W, 40% on S", "1.92: down, empty, 58% on W, 39% on S", "2.33 (×2): down, empty, 50% on W, 48% on S"], "r²SCAN+rVV10 with spin–orbit coupling": ["0.60: filled", "1.03: empty", "1.17: empty", "1.21: empty", "1.55: empty", "1.59: empty", "1.70 (×2): empty"]}, "charge_correction_eV": 0.82, "nearest_atoms": ["C 0.00 0.00 1.62", "S 1.50 -0.93 1.77", "S -0.06 1.76 1.75", "S -1.56 -0.89 1.61", "W -0.08 -0.04 -0.42", "W 2.99 -0.03 -0.04", "W 1.46 2.62 -0.04", "W 1.46 -2.69 -0.03", "W -1.61 2.62 -0.04", "S 3.02 1.75 1.55", "W -1.58 -2.71 -0.07", "W -3.15 0.00 -0.07", "S -0.07 -3.61 1.54", "S -3.17 1.76 1.54"]}, {"charge": 0, "method": "HSE06", "net_spin_μB": 2, "structure": "One C lies 0.00 Å beyond the sheet's outer plane of atoms, in line with a site of W along the normal, with 3 S at 1.78 Å and 1 W at 2.06 Å. Of the host's atoms, these have drawn apart: S–W from 2.39 to 2.87 Å (×3).", "largest_moments_μB": ["W 1.05", "S 0.06", "S 0.06", "S 0.06", "S 0.05", "S 0.05", "S 0.05"], "Bader_charges_e": ["C -0.65"], "one_electron_levels_in_the_gap_eV": {"HSE06": ["0.98 (×2): up, filled, 60% on W, 38% on S", "2.22 (×2): down, empty, 57% on W, 41% on S"], "r²SCAN+rVV10 with spin–orbit coupling": ["0.09: filled", "1.55: empty", "1.66: empty"]}, "nearest_atoms": ["C 0.00 0.00 1.49", "S -1.53 -0.88 1.69", "S 0.00 1.77 1.69", "S 1.53 -0.88 1.69", "W 0.00 0.00 -0.57", "W -3.06 0.00 -0.08", "W -1.53 -2.65 -0.08", "W 1.54 -2.65 -0.08", "W 3.07 0.00 -0.08", "W 1.53 2.66 -0.08", "W -1.53 2.66 -0.08", "S -3.08 1.78 1.52", "S 3.08 1.78 1.52", "S 0.00 -3.56 1.52"], "next_states_found": [{"higher_by_eV": {"HSE06": 0.02}, "net_spin_μB": 2, "structure": "One C lies 1.69 Å beyond the sheet's outer plane of atoms, in line with a site of S along the normal, with 1 S at 1.71 Å."}]}, {"charge": -1, "method": "HSE06", "net_spin_μB": 1, "structure": "One C lies 0.01 Å beyond the sheet's outer plane of atoms, in line with a site of W along the normal, with 3 S at 1.77 Å and 1 W at 2.08 Å. Of the host's atoms, these have drawn apart: S–W from 2.39 to 2.88 Å (×2) and S–W from 2.39 to 2.91 Å.", "largest_moments_μB": ["W 0.58", "S 0.06"], "Bader_charges_e": ["C -0.65"], "one_electron_levels_in_the_gap_eV": {"HSE06": ["1.31: up, filled, 60% on W, 38% on S", "1.45: up, filled, 59% on W, 39% on S", "1.64: down, filled, 59% on W, 39% on S", "2.34: down, empty, 55% on W, 43% on S"], "r²SCAN+rVV10 with spin–orbit coupling": ["0.58: filled", "1.01: filled", "1.33: filled"]}, "charge_correction_eV": 0.83, "nearest_atoms": ["C 0.00 0.00 1.50", "S 0.04 1.76 1.72", "S -1.51 -0.91 1.72", "S 1.54 -0.88 1.68", "W -0.05 0.03 -0.58", "W -3.01 -0.08 -0.09", "W -1.43 2.65 -0.09", "W -1.52 -2.66 -0.07", "W 1.55 2.65 -0.07", "W 1.55 -2.66 -0.08", "W 3.08 -0.01 -0.08", "S -3.02 1.74 1.50", "S 0.02 -3.57 1.52", "S 3.10 1.77 1.52"], "next_states_found": [{"higher_by_eV": {"HSE06": 0.13}, "net_spin_μB": 1, "structure": "One C lies 1.67 Å beyond the sheet's outer plane of atoms, in line with a site of S along the normal, with 1 S at 1.62 Å."}]}], "lowest_neutral_shapes_of_the_search": [{"method": "r²SCAN+rVV10, roughly, in the small cell", "above_the_lowest_eV": 0.0, "net_spin_μB": 2, "structure": "One C lies 1.70 Å beyond the sheet's outer plane of atoms, in line with a site of S along the normal, with 1 S at 1.71 Å."}, {"method": "r²SCAN+rVV10, roughly, in the small cell", "above_the_lowest_eV": 0.19, "net_spin_μB": 2, "structure": "One C lies 0.03 Å beyond the sheet's outer plane of atoms, in line with a site of W along the normal, with 3 S at 1.79 Å and 1 W at 2.07 Å. Of the host's atoms, these have drawn apart: S–W from 2.39 to 2.87 Å (×2) and S–W from 2.39 to 2.88 Å."}, {"method": "r²SCAN+rVV10, roughly, in the small cell", "above_the_lowest_eV": 0.32, "net_spin_μB": 0, "structure": "One C lies 0.17 Å beyond the sheet's outer plane of atoms, in line with a site of W along the normal, with 3 S at 1.73 and 1.83 (×2) Å and 1 W at 2.07 Å. Of the host's atoms, these have drawn apart: S–W from 2.39 to 3.02 Å."}, {"method": "r²SCAN+rVV10, roughly, in the small cell", "above_the_lowest_eV": 0.34, "net_spin_μB": 0, "structure": "One C lies 0.19 Å beyond the sheet's outer plane of atoms, with 1 S at 1.62 Å and 2 W at 2.15 and 2.49 Å. Of the host's atoms, these have drawn apart: S–W from 2.39 to 3.17 Å."}], "the_same_neutral_atoms_as_another_defect": {"lower_by_eV": {"HSE06": 2.67, "r²SCAN+rVV10": 2.56}, "method": "HSE06", "net_spin_μB": 0, "structure": "One S lies 1.02 Å outwards and 0.58 Å sideways from a site of S, with 1 C at 1.65 Å and 1 W at 2.73 Å. From it, that site's other neighbours are 2 W at 3.42 Å. One C lies 0.41 Å inwards and 0.21 Å sideways from a site of S, with 1 S at 1.65 Å and 3 W at 2.09 (×2) and 2.21 Å."}, "run_times": ["r²SCAN+rVV10 single point in our DFT code (48 atoms): 15 s on 4 vCPUs (AMD EPYC).", "r²SCAN+rVV10 rough relaxations of the search, up to eight in turn, in our DFT code, 18 runs (49 atoms): 109 to 1,218 s each on 4 vCPUs (AMD EPYC 9755).", "relaxations with a learned potential, and not DFT (49 atoms): 6 s on one shared H100.", "r²SCAN+rVV10 single point in our DFT code, 7 runs (108 to 109 atoms): 39 to 138 s each on 16 vCPUs (AMD EPYC 9755, Intel Xeon, Intel Xeon 6975P-C).", "r²SCAN+rVV10 relaxation in our DFT code, 16 runs (109 atoms): 51 to 329 s each on 16 vCPUs (AMD EPYC 9755, Intel Xeon 6975P-C).", "HSE06 single point in our DFT code (108 atoms): 9 s on one H200.", "HSE06 relaxation in our DFT code, 13 runs (109 atoms): 11 to 32 s each on one H100.", "r²SCAN+rVV10 search for a lower electronic state in our DFT code, 7 runs (109 atoms): 233 to 536 s each on 16 vCPUs (AMD EPYC 9755, Intel Xeon Platinum 8488C).", "HSE06 search for a lower electronic state in our DFT code, 7 runs (109 atoms): 24 to 41 s each on one H100.", "screened hybrid single point in our DFT code (108 atoms): 482 s on 16 vCPUs (AMD EPYC).", "screened hybrid single point with a search for a lower electronic state in our DFT code, 5 runs (109 atoms): 33 to 82 s each on one H100.", "rev-vdW-DF2 single point in our DFT code (108 atoms): 51 s on 16 vCPUs (AMD EPYC 9755).", "rev-vdW-DF2 relaxation with a search for a lower electronic state in our DFT code, 5 runs (109 atoms): 75 to 259 s each on 16 vCPUs (AMD EPYC 9755).", "r²SCAN+rVV10 spin–orbit single point in our DFT code (108 atoms): 10 s on one H100.", "r²SCAN+rVV10 spin–orbit single point with a search for a lower electronic state in our DFT code, 5 runs (109 atoms): 15 to 28 s each on one H100."]}